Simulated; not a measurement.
{"formula": "ScRh3", "space_group": "Pm-3m", "property": "relaxed structure and ground state", "method": {"name": "r²SCAN", "program": "dft", "in_general": "The crystal is relaxed with density functional theory in a plane-wave PAW code, using r²SCAN, a meta-GGA functional, with spin. DFT starts from a learned potential's guess (PET-MAD or PET-OMat) where that lies near the starting structure, and from the starting structure too where the guess goes far. A few collinear magnetic orders are tried wherever a moment survives, and the relaxation keeps the starting symmetry unless such an order lowers it. All this is at 0 K, for perfectly ordered crystals, without zero-point energy, spin–orbit coupling, a Hubbard U or long-range dispersion forces."}, "values": {"volume_Å3_per_atom": 14.78, "density_g_per_cm3": 9.93, "formation_energy_eV_per_atom": -0.646, "cohesive_energy_eV_per_atom": 5.73, "band_gap_eV": 0.0, "magnetic_order": "none"}, "structure": {"cell": {"a": 3.896}, "sites": [["Sc", "1a", 0, 0, 0], ["Rh", "3c", 0, 0.5, 0.5]], "relaxed_in": "r²SCAN", "starting_structure": "a measured one from the Crystallography Open Database", "before_relaxation": {"space_group": "Pm-3m", "cell": {"a": 3.9}, "sites": [["Sc", "1a", 0, 0, 0], ["Rh", "3c", 0, 0.5, 0.5]]}}, "measured": ["Measured at an unlisted temperature: a = 3.900 Å (Dwight et al., Acta Crystallographica 14, 75, 1961; COD 2310176). The relaxed volume is 0.3% smaller."], "notes_on_the_results": {"notes": ["Relaxed ScRh₃: space group Pm-3m, 4 atoms in the primitive cell, 14.78 Å³ per atom, 9.93 g/cm³", "Neighbours: Sc has 12 Rh at 2.75 Å [cuboctahedron]. Rh has 4 Sc at 2.75 Å and 8 Rh at 2.75 Å [cuboctahedron]. The shortest Sc–Sc distance is 3.90 Å.", "Formation energy: −0.646 eV per atom, from hcp Sc (space group P6_3/mmc, ferromagnetic in r²SCAN, unlike the real metal; the moments lower it by about 40 meV per atom) and fcc Rh (space group Fm-3m).", "Cohesive energy: 5.73 eV per atom, from free atoms. The elements' own are Sc 4.03, Rh 5.44. The calculated values leave out spin–orbit coupling.", "Magnetism: no moments. No lower state came from starting with parallel or opposed spins.", "Band gap (r²SCAN): none, so it is a metal. The density of states at the Fermi level, averaged over about 0.1 eV, is 0.87 per eV per atom."]}, "run_times": {"this_calculation": ["r²SCAN single point, 16 runs: from 6 s (4 atoms, 9×9×9 k-mesh, light settings) to 58 s (8 atoms, 432 k-points, spin-polarised, light settings) on 4 vCPUs (Intel Xeon), summing to 4.0 min.", "r²SCAN relaxation, 2 runs (4 atoms): 9 s (686 k-points, 5 steps) and 29 s (3,456 k-points, 4 steps) on 4 vCPUs (Intel Xeon).", "r²SCAN single point with band energies (4 atoms, 686 k-points, bands at 140 k-points): 26 s on 4 vCPUs (Intel Xeon).", "Together these used 20 vCPU-minutes."]}}